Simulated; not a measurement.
{"formula": "Sr2Ir3Sn", "space_group": "R-3m", "property": "Mössbauer parameters", "of": {"nucleus": "193Ir"}, "method": {"name": "r²SCAN", "program": "dft", "known_error": "These runs use's own PAW data, which differ from the ground state's."}, "notes": ["Spin–orbit coupling is left out, which can move the gradients at and beside Ir and Sn. In our tests it moved some heavy elements' by next to nothing, and Bi's in Bi₂Se₃ by over half."], "caution": "The crystal's structure or ground state is in some doubt; see the notes after the results.", "values": {"sites": {"Ir": {"isomer_shift_mm_per_s": 0.22, "quadrupole_splitting_mm_per_s": -2.8, "Vzz_1e21_V_per_m2": -18.1, "asymmetry": 0.05, "Vzz_axis": "at 38° to its shortest bond (to Sn)"}}}, "structure": {"cell": {"a": 5.708, "c": 13.059}, "sites": [["Sr", "6c", 0, 0, 0.3769], ["Ir", "9d", 0.5, 0, 0.5], ["Sn", "3a", 0, 0, 0]], "relaxed_in": "r²SCAN", "starting_structure": "a calculated one from the Alexandria database"}, "ground_state": {"method": "r²SCAN", "program": "dft", "energy_above_hull_meV_per_atom": 110, "magnetic_order": "none"}, "notes_on_the_results": {"notes": ["The parameters are for atoms at rest. Velocities are for the γ ray of 73 keV. The splitting has the sign of eQVzz, for the ground level's tabulated quadrupole moment Q of +751 mb (Stone, IAEA, INDC(NDS)-0833, 2021).", "By Löwdin's projections in the DFT code, Ir's d orbitals hold 8.14 electrons, and dxy + dx²−y² − (dxz + dyz)/2 − dz² is +0.27, with z along the axis of Vzz. These counts move charge from anions to cations, so they compare only between sites with like neighbours, and to about 0.03 electron. A positive imbalance makes Vzz more positive, but uneven p orbitals, which aren't counted, often outweigh it.", "The isomer shift is against Ir metal, from the density at the nucleus by a straight line that is fitted to the measured shifts of 7 sites. So few sites make the known error itself unsure, and five of them are complex ions, which we calculated in salts of our own choice.", "The remaining notes are on the crystal's structure and ground state.", "Spin–orbit coupling takes the ground state's density of states at the Fermi level from 0.61 to 0.92 per eV per atom. So large a change may come from a sharp peak, and is then unreliable."]}, "run_times": {"this_property": ["r²SCAN single point with electric field gradients (6 atoms, 15×15×15 k-mesh): 2.2 min on 4 vCPUs (Intel Xeon).", "r²SCAN single point with electric field gradients on a coarser k-mesh as a check (6 atoms, 12×12×12 k-mesh): 70 s on 4 vCPUs (Intel Xeon).", "r²SCAN single point (6 atoms, 9×9×9 k-mesh): 14 s on 4 vCPUs (AMD EPYC).", "Together these used 14 vCPU-minutes."]}}